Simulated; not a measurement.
{"formula": "KIO3", "space_group": "R3c", "property": "phonon spectrum", "method": {"name": "harmonic phonons by finite displacements in r²SCAN", "program": "The DFT code for the forces and phonopy 4.13 for the interpolation, with our own scripts for the force constants and sums", "known_error": "In our tests of r²SCAN on insulators without moments, the highest optical frequency at Γ, without any longitudinal shift, was typically 1.3% from the measured one (91 crystals) and the entropy at 298 K 1.2% (62), with nine in ten within about 6 and 4%, but one soft polar mode was 30% too low."}, "notes": ["The force constants are from frozen waves at 4 distinct wavevectors, on a superlattice that is at least 12 Å across.", "The LO–TO splitting is from Born charges and ε∞ found by perturbation theory with r²SCAN.", "The optical frequencies at Γ are without the shift of the longitudinal modes.", "The sums over the modes are given whether or not the crystal survives to each temperature, and leave out anharmonicity and thermal expansion.", "An instability between the calculated wavevectors could be missed, as could a weak one to a uniform strain.", "The Debye temperature is that of a Debye spectrum with the same mean frequency, and can lie far from the usual one, which rests on the sound waves.", "The dispersion's lines are in the reciprocal axes of the conventional cell, and run from Γ up to the wave that doubles the primitive cell. A point with * is interpolated, which is least sure for the lowest branches, and can make a real mode imaginary. At ζ = 0 the longitudinal modes have their shift for that direction.", "Wavevectors q are in the reciprocal axes of the conventional cell.", "The values leave out spin–orbit coupling.", "The remaining notes are on the crystal's structure and ground state.", "The gap in r²SCAN is typically 20 to 30% too narrow, by our tests.", "With spin–orbit coupling a gap in r²SCAN is usually too narrow, so it needn't be nearer the real one than the gap without."], "caution": "Some of these results are doubtful; see the notes after them.", "values": {"has_imaginary_modes": null, "highest_frequency_cm-1": 812, "optical_frequencies_at_gamma_cm-1": [31, 31, 79, 79, 103, 117, 117, 121, 121, 132, 144, 144, 168, 168, 175, 301, 301, 328, 333, 333, 357, 717, 717, 750, 760, 760, 795], "highest_longitudinal_frequency_at_gamma_cm-1": 812, "frequencies_at_zone_boundary_cm-1": {"q = (0, 1/2, 1)": [20, 47, 52, 61, 79, 82, 83, 93, 95, 104, 116, 118, 149, 150, 165, 167, 177, 181, 309, 313, 323, 325, 353, 358, 716, 725, 738, 765, 798, 803], "q = (1/2, 0, 1/2)": [45, 45, 62, 62, 72, 72, 88, 88, 109, 109, 117, 117, 145, 145, 154, 154, 164, 164, 315, 315, 325, 325, 353, 353, 741, 741, 754, 754, 801, 801], "q = (0, 0, 3/2)": [52, 52, 52, 52, 76, 76, 106, 106, 120, 120, 120, 120, 145, 145, 150, 150, 150, 150, 318, 318, 318, 318, 367, 367, 740, 740, 740, 740, 790, 790]}, "dispersion_cm-1": {"(ζ, 0, 0)": {"ζ = 0": [0, 0, 0, 31, 35, 79, 79, 103, 117, 121, 121, 132, 140, 144, 145, 168, 171, 175, 301, 315, 328, 333, 334, 357, 717, 750, 758, 760, 795, 812], "ζ = 3/4*": [37, 44, 49, 64, 78, 79, 90, 92, 101, 114, 118, 131, 137, 146, 152, 154, 170, 171, 312, 312, 323, 324, 359, 360, 730, 741, 741, 755, 794, 797], "ζ = 3/2": [20, 47, 52, 61, 79, 82, 83, 93, 95, 104, 116, 118, 149, 150, 165, 167, 177, 181, 309, 313, 323, 325, 353, 358, 716, 725, 738, 765, 798, 803]}, "(ζ, ζ, 0)": {"ζ = 0": [0, 0, 0, 31, 35, 79, 79, 103, 117, 121, 121, 132, 140, 144, 145, 168, 171, 175, 301, 315, 328, 333, 334, 357, 717, 750, 758, 760, 795, 812], "ζ = 1/3*": [50, 56, 60, 64, 65, 71, 78, 85, 100, 110, 122, 125, 140, 145, 160, 163, 170, 173, 313, 317, 321, 325, 354, 355, 725, 739, 744, 758, 799, 804], "ζ = 1/2": [20, 47, 52, 61, 79, 82, 83, 93, 95, 104, 116, 118, 149, 150, 165, 167, 177, 181, 309, 313, 323, 325, 353, 358, 716, 725, 738, 765, 798, 803]}, "(0, 0, ζ)": {"ζ = 0": [0, 0, 0, 31, 31, 79, 103, 117, 117, 118, 121, 121, 132, 144, 144, 168, 168, 175, 301, 301, 333, 333, 357, 371, 717, 717, 760, 760, 783, 795], "ζ = 3/4*": [32, 32, 46, 46, 53, 75, 106, 118, 118, 119, 122, 122, 125, 143, 143, 163, 163, 167, 306, 306, 328, 328, 360, 370, 724, 724, 755, 755, 786, 794], "ζ = 3/2": [52, 52, 52, 52, 76, 76, 106, 106, 120, 120, 120, 120, 145, 145, 150, 150, 150, 150, 318, 318, 318, 318, 367, 367, 740, 740, 740, 740, 790, 790]}}, "density_of_states": {"bin_width_cm-1": 50, "percent_of_modes": [7, 20, 19, 14, 0, 0, 14, 6, 0, 0, 0, 0, 0, 0, 9, 8, 3]}, "mean_frequency_cm-1": 282, "mean_frequency_by_element_cm-1": {"K": 103, "I": 196, "O": 371}, "debye_temperature_of_the_mean_frequency_K": 542, "widest_gap_cm-1": 345, "branch_groups": [{"branches": 18, "range_cm-1": [0, 181], "kinetic_energy_percent": {"O": 41, "K": 33, "I": 26}}, {"branches": 6, "range_cm-1": [301, 371], "kinetic_energy_percent": {"O": 89, "I": 10}}, {"branches": 4, "range_cm-1": [716, 765], "kinetic_energy_percent": {"O": 88, "I": 12}}, {"branches": 2, "range_cm-1": [783, 812], "kinetic_energy_percent": {"O": 90}}], "zero_point_energy_meV_per_atom": 52.5, "vibrational_free_energy_meV_per_atom": {"50 K": 52, "100 K": 47, "200 K": 29, "298 K": 2, "600 K": -120, "1000 K": -337}, "vibrational_entropy_J_per_K_mol_atoms": {"50 K": 4.7, "100 K": 11.9, "200 K": 22.7, "298 K": 30.4, "600 K": 45.9, "1000 K": 58.1}, "isochoric_heat_capacity_J_per_K_mol_atoms": {"50 K": 7.6, "100 K": 13.1, "200 K": 18.0, "298 K": 20.4, "600 K": 23.4, "1000 K": 24.3}, "isochoric_specific_heat_at_298_K_J_per_g_K": 0.478, "mean_on_site_force_constant_N_per_m": {"K": 28, "I": 643, "O": 198}, "rms_displacement_along_one_axis_at_298_K_Å": null, "rms_displacement_along_one_axis_at_0_K_Å": null, "rms_displacement_by_axis_at_298_K_Å": null}, "measured": ["Measured on KIO3 (P1): heat capacity 106 J/(mol K) (298.15 K, evaluated compilation).", "Measured on KIO3 (P1): heat capacity 106.5 J/(mol K) (298 K).", "Measured on KIO3 (P1): heat capacity 21.2 J/(K·mol of atoms) (298 K).", "Measured on KIO3 (P1): standard entropy 151.5 J/(mol K) (298 K).", "Measured on KIO3 (P1): standard entropy 36.2 cal/(mol K) (298 K).", "Measured on KIO3 (monoclinic): standard entropy 151 J/(mol K), or 30.2 J/(K·mol of atoms)."], "structure": {"cell": {"a": 6.295, "c": 15.536}, "sites": [["K", "6a", 0, 0, 0], ["I", "6a", 0, 0, 0.2496], ["O", "18b", 0.047, 0.4632, 0.4711]], "relaxed_in": "r²SCAN", "starting_structure": "a calculated one from the Materials Project"}, "ground_state": {"method": "r²SCAN", "program": "dft", "energy_above_hull_meV_per_atom": 0, "magnetic_order": "none"}, "notes_on_the_results": {"notes": ["The zone's boundary is listed only where a wave doubles the cell. The softest mode there has 70% of its kinetic energy on O, 16% on I and 14% on K. O moves furthest.", "A mode at Γ or on the zone's boundary is too soft, beside the calculation's noise, to be sure of its frequency or that it's real, so the displacements are unsettled and may be far off, and the sums at 50 to 200 K are less sure than the rest."]}, "run_times": {"this_property": ["r²SCAN single point, 28 runs: from 17 s (10 atoms, 128 k-points) to 72 s (20 atoms, 64 k-points) on 4 vCPUs, summing to 16 min.", "r²SCAN single point, 19 runs (20 atoms, 64 k-points): 8 to 29 s each on 16 vCPUs, summing to 4.5 min.", "r²SCAN DFPT permittivity and Born charges with their ground state (10 atoms, 4×4×4 k-mesh, further k-points of its own for the field's response): 20 s on 4 vCPUs (AMD EPYC 9R45).", "phonopy, phonon spectrum and thermal properties from given force constants (10 atoms): 2 s on 4 vCPUs (Intel Xeon).", "phonopy, phonon density of states from given force constants (10 atoms): 2 s on 4 vCPUs (AMD EPYC).", "phonopy, phonon dispersion from given force constants (10 atoms): 1 s on 4 vCPUs (Intel Xeon).", "Together these used 2.3 vCPU-hours."]}}